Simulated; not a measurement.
{"title": "First ligand exchange, on α-cristobalite SiO₂(101) with 4.9 single silanols per nm²: Si₂Cl₆ binds at O–H and loses Cl as HCl, helped by one NH₃ from the gas, which leaves bound to the hydrogen halide", "sort": "first ligand exchange", "process": "Steps of this sort occur in a precursor's half-cycle of atomic layer deposition. These molecules and this surface are one of many combinations that were calculated for comparison, and need not be a working process.", "equation": "O–H* + Si₂Cl₆ + NH₃ → O–Si(SiCl₃)Cl₂* + NH₃·HCl", "notation": "A star marks what is bound to the surface. SiCl₃ is trichlorosilyl. Energies from the gas include the helping molecule's own adsorption.", "surface": "α-cristobalite SiO₂(101) with 4.9 single silanols per nm²", "molecules": ["Si₂Cl₆, hexachlorodisilane (HCDS)", "NH₃, ammonia"], "series": [{"series": "on α-cristobalite SiO₂(101) with 4.9 single silanols per nm²: a precursor of Si binds at O–H and loses Cl as HCl, helped by one NH₃ from the gas, which leaves bound to the hydrogen halide", "what_changes": "the rest of the precursor", "here": "Si₂Cl₆"}, {"series": "on α-cristobalite SiO₂(101) with 4.9 single silanols per nm²: Si₂Cl₆ binds at O–H and loses Cl as HCl, with or without a helper, whose own adsorption counts in energies from the gas", "what_changes": "the helping molecule", "here": "one NH₃ from the gas, which leaves bound to the hydrogen halide"}], "method": {"slab": "The slab was cut from the bulk crystal, with two sheets of tetrahedra. Its lowest layers are held at the bulk's places, and their cut bonds are capped with H. Its top was annealed with the learned potential PET-MAD-S 1.6, and r²SCAN+rVV10 then chose among several forms. The cell has r²SCAN+rVV10's own lattice constants. For this record DFT relaxed all but the 40 held atoms of the slab's 112 (Si₃₂H₁₆O₆₄), in a periodic cell of 12.86 by 12.86 Å at 99° (1.63 nm²) that is 27.5 Å high. Any DFT that went into making the slab beforehand, as for its lattice constants, was done in our DFT code, another plane-wave PAW code.", "dft": "Plane-wave PAW DFT in VASP 6.6.1, with a cutoff of 500 eV, the Γ point alone, Gaussian smearing of 0.01 eV and a dipole correction. Each gas is one molecule in a box, at the same cutoff. The PAW datasets are VASP's Cl_h, H_GW, N_GW_new, O_GW_new and Si, whose projectors are applied in real space on slabs. Structures were converged on r²SCAN+rVV10's own forces, to 0.03 eV/Å unless a doubt says otherwise, by our optimiser, in which a learned potential only chooses the next point. Each energy is then a single point from a fresh start, with its total moment held at a whole number. Where a closed shell on a slab had orbitals that polarise easily, or a narrow gap, a start with opposed moments was tried too, and a triplet if that won, if the gap was narrow or, in r²SCAN+rVV10, if one atom had filled and empty levels close together. A molecule with a small gap was tried at other total moments. Other methods began from r²SCAN+rVV10's moments, and on a slab kept an open shell's total. The lowest state is given, and that search can miss a lower one. The values in HSE06-D3(BJ), rev-vdW-DF2 and RPBE are such single points on r²SCAN+rVV10's structures, and not those methods' own minima or saddles. RPBE has no dispersion term, so can put a state that dispersion binds, as it does a large adsorbed molecule, far too high. Short launches in RPBE start each run, seed its spins, and print the charges of r²SCAN+rVV10's orbitals, which they then hold still. Their energies and forces, of which VASP can warn, aren't used.", "search": "Paths were searched with the potential PET-MAD (PET-MAD-S 1.6, learned from r²SCAN without spin), with D3(BJ) added. From 4 choices of reacting atoms it relaxed 279 poses with the bonds half made, tried to climb from 34 of them to saddles, and drove the bonds from 20 other starts, and found 32 paths, repeats included. A second learned potential made 157 further searches for saddles and relaxed 200 poses of the adsorbed gas. 8 of the lowest paths were then tried in DFT. The record gives one that runs downhill from the gas if there is one, and otherwise the lowest, preferring those without side reactions. Each saddle has a negative curvature in DFT, and was followed down on both sides. A lower path, or another reaction altogether, may exist. Any barrier between the gas and the path's start wasn't searched for in DFT.", "clusters": "A value “on a cluster” is the slab's in HSE06-D3(BJ), plus the named method's less HSE06-D3(BJ)'s on H7Cl6NOSi3, which is cut from each structure around the reacting atoms, with H on its 3 cut bonds. A gas is its own cluster. Those runs are PySCF's, all-electron and scalar-relativistic (X2C), with density fitting and no counterpoise correction. The functionals are in x2c-TZVPPall with added diffuse functions, and the VV10 and rVV10 terms are evaluated on densities that were converged without them. Whatever the cluster leaves out, such as most of a molecule's binding by dispersion, stays the hybrid's. As a test of the cut, the change from r²SCAN+rVV10 to HSE06-D3(BJ) in the reaction energy differs by 0.15 eV between cluster and slab, or 14% of that value. In six other cases, ωB97M-V's values on a cluster lay a mean 0.07 eV (6%) from its values on the whole slab in our DFT code, mostly binding more, and 0.19 eV (25%) for one adsorption.", "zero_point_terms": "They are harmonic, from the vibrations of 15 atoms at and around the reacting bonds, with all the others held. Each is for r²SCAN+rVV10's own states, and needn't suit a method whose value is between others. DFT's are from central differences of 0.03 Å, which soften the turning of an X–H, so that a free H₂'s or HF's reads up to about 200i cm⁻¹. "}, "known_errors": ["This sort of step missed our check against measurements. Against 4 measured apparent activation energies, of silanes with silica's OH and of water with Al–CH₃, with zero-point terms added, r²SCAN+rVV10 was off by 0.27 eV on average (31% of their mean size), and too low in 2. On the same structures the error was 0.26 eV (30%) in HSE06-D3(BJ), 0.28 eV (33%) in rev-vdW-DF2, 0.48 eV (56%) in RPBE. Of 5 differences over 0.3 eV between those cases, r²SCAN+rVV10 had the right sign in 3, and was off by 0.45 eV (55%) on average. One reference was measured in supercritical CO₂, and one is our slope through two measured rates. No barrier of a metal precursor, or on a nitride, was checked. As a rough test of energies, one molecule's ligand exchanges in r²SCAN+rVV10 released this share of a whole cycle's measured heat, which includes the film's condensation: 72% for Al₂O₃. These checks, and any counts of repeated searches, are from calculations in our DFT code, another code. On our DFT code's structures for 81 cases, VASP's barriers and energies differed from that code's by a mean 0.016 eV in r²SCAN+rVV10 (1.4% of their mean size), by 0.009 eV or less in HSE06-D3(BJ) and RPBE (under 1%), and by 0.031 eV in rev-vdW-DF2 (3%). In the 38 quickest of 64 cases that were repeated whole, r²SCAN+rVV10's values differed by a median 0.013 eV (1%). But three of those searches ended with another path or site, and had values up to fourfold, or 1.5 eV, apart.", "In 97 random steps of this kind, searched with one potential, a second search with twice the tries found a path more than 0.1 eV lower, or one with no barrier, in 16, where barriers averaged 0.9 eV. Three slower ones hadn't ended, and neither search can find a mechanism that wasn't among its routes.", "In our DFT code, a finer k-mesh moved barriers and reaction energies by under 0.01 eV on average (under 1%), and by 0.17 eV at most.", "Energies are electronic ones, extrapolated to no smearing, with no zero-point, thermal or entropy terms and no spin–orbit coupling. They hold for this slab and coverage, and the slab's size wasn't varied for this case."], "reacting_bonds": {"site_and_mechanism": "at an OH bonded to one Si, with that group's own hydrogen, with NH₃ taking the proton", "bonds_to_form": ["Si113–O105"], "bonds_to_break": ["O105–H109", "Si113–Cl119"], "pairs_that_the_search_drew_together": ["H109–N121", "H109–Cl119"]}, "outcome": "One saddle was found on the path. After that the atoms had to be dragged into the product's bonding, and fell out of it when they were let go, so the path's end is no minimum. The path's largest rise is from intermediate 1 to the products apart.", "values": [{"quantity": "barrier, for a part of the step", "definition": "The energy of the saddle less that of the adsorbed complex. The path itself starts 0.25 eV above the latter, and no barrier between those two was calculated.", "eV": {"r²SCAN+rVV10": 0.37, "HSE06-D3(BJ)": 0.37, "rev-vdW-DF2": 0.36, "RPBE": 0.38, "ωB97M-V on a cluster": 0.34}, "agreement": "The slab's 3 methods with dispersion span 0.01 eV, or 3% of r²SCAN+rVV10's value.", "zero_point_term_to_add_eV": {"r²SCAN+rVV10": -0.03}}, {"quantity": "saddle's energy from the gas, for a part of the step", "definition": "The energy of the saddle less that of the reactants apart. It's negative where the saddle lies below the gas's level.", "eV": {"r²SCAN+rVV10": -1.05, "HSE06-D3(BJ)": -1.12, "rev-vdW-DF2": -0.98, "RPBE": 0.42, "ωB97M-V on a cluster": -1.07}, "agreement": "The slab's 3 methods with dispersion agree on the sign, and span 0.14 eV, or 13% of r²SCAN+rVV10's value. RPBE, without dispersion, has the opposite sign to r²SCAN+rVV10.", "zero_point_term_to_add_eV": {"r²SCAN+rVV10": 0.07}}, {"quantity": "largest rise", "definition": "Each method's own largest rise from one state to a later one, between the reactants and the products, among the states that it calculated. In r²SCAN+rVV10 it's from intermediate 1 to the products apart.", "eV": {"r²SCAN+rVV10": 0.82, "HSE06-D3(BJ)": 0.8, "rev-vdW-DF2": 0.79, "RPBE": 0.42, "ωB97M-V on a cluster": 0.85}, "agreement": "The slab's 3 methods with dispersion span 0.03 eV, or 4% of r²SCAN+rVV10's value.", "zero_point_term_to_add_eV": {"r²SCAN+rVV10": -0.2}}, {"quantity": "adsorption energy", "definition": "The energy of the adsorbed complex less that of the reactants apart. It's negative where the gas binds, before it reacts. Only places near the reacting sites were searched.", "eV": {"r²SCAN+rVV10": -1.42, "HSE06-D3(BJ)": -1.5, "rev-vdW-DF2": -1.33, "RPBE": 0.05, "ωB97M-V on a cluster": -1.4}, "agreement": "The slab's 3 methods with dispersion agree on the sign, and span 0.17 eV, or 12% of r²SCAN+rVV10's value. RPBE, without dispersion, has the opposite sign to r²SCAN+rVV10.", "zero_point_term_to_add_eV": {"r²SCAN+rVV10": 0.1}}, {"quantity": "reaction energy", "definition": "The energy of the products apart less that of the reactants apart. It's negative where the step releases energy. The surface after was relaxed from this path's end, and may not be in its lowest form.", "eV": {"r²SCAN+rVV10": -1.07, "HSE06-D3(BJ)": -1.17, "rev-vdW-DF2": -0.96, "RPBE": -0.2, "ωB97M-V on a cluster": -1.1}, "agreement": "The slab's 3 methods with dispersion agree on the sign, and span 0.21 eV, or 20% of r²SCAN+rVV10's value. RPBE, without dispersion, has the same sign as r²SCAN+rVV10.", "zero_point_term_to_add_eV": {"r²SCAN+rVV10": -0.01}}, {"quantity": "reaction energy to the lowest product found", "definition": "The same equation's energy, to the lowest product of a separate search over sites and conformers, which a learned potential proposed and DFT relaxed. No path to that product was calculated. This case's series take this value. Its route or site, before it relaxed: at an OH bonded to one Si, with that group's own hydrogen, with NH₃ taking the proton. In it O98 is bonded to Si113 and Si74; Si113 is bonded to O98, Cl120, Cl119 and Si115. It's the lower of the two in r²SCAN+rVV10, but in RPBE the product of the plain reaction energy lies lower.", "eV": {"r²SCAN+rVV10": -1.15, "HSE06-D3(BJ)": -1.25, "rev-vdW-DF2": -1.04, "RPBE": -0.13}, "agreement": "The slab's 3 methods with dispersion agree on the sign, and span 0.21 eV, or 18% of r²SCAN+rVV10's value. RPBE, without dispersion, has the same sign as r²SCAN+rVV10."}], "notes": ["Where two minima follow each other on the path, the saddle between them wasn't located. They can differ in conformation or in bonding.", "No rate is given, since the barrier or the vibrations that were calculated don't support one.", "HSE06-D3(BJ)'s exact exchange is on VASP's coarser grid (PRECFOCK = Fast). "], "states": {"about": "All of these are r²SCAN+rVV10's, unless a key names another method. An atom's number is its place in the cell, and a bonded neighbour is any atom within about 1.3 times the sum of the covalent radii, which at a saddle can be a mere contact. Energies count from the surface before the step, with any arriving gas far away. An imaginary wavenumber is from DFT's curvature along a direction that the optimiser's model gave, so its size is roughly a lower limit. Stiff vibrations are the harmonic ones above 1300 cm⁻¹, of the atoms around the reacting bonds alone. A slab's gap and edges are those of the whole thin slab at its k-points, surface states and underside included, so they aren't the material's own. Where a molecule has no bound empty level, its LUMO is a state of its box. The dipole is the whole cell's, and is positive where its positive end is on top. Bader's charges are from VASP's smooth valence density, in basins that critic2 found, and in tests lay up to 0.23 e from those of our DFT code (about 6% of Si's, and 10% of H's). Bader's charges are left out where their basins were doubtful, and on a slab with covalent bonds between like atoms, where their signs can mislead. Hirshfeld's are on another scale, and are usually several times smaller. ", "in_order": [{"state": "the surface before the step", "is": "a minimum", "lengths_Å": {"O105–H109": 0.96}, "stiff_vibrations_per_cm": [3773], "bonded_neighbours_Å": {"O105": "H109 0.96, Si81 1.63", "H109": "O105 0.96"}, "bader_charges_e": {"O105": -1.49, "H109": 0.69}, "hirshfeld_charges_e": {"O105": -0.28, "H109": 0.17}, "gap_eV": {"r²SCAN+rVV10": 6.71, "HSE06-D3(BJ)": 7.75}, "band_edges_from_the_vacuum_eV": {"r²SCAN+rVV10": {"highest_filled": -8.31, "lowest_empty": -1.6}, "HSE06-D3(BJ)": {"highest_filled": -9.2, "lowest_empty": -1.44}}, "dipole_e_Å": -0.1}, {"state": "the first arriving gas", "is": "a molecule of Si₂Cl₆", "lengths_Å": {"Si113–Cl119": 2.03}, "bonded_neighbours_Å": {"Si113": "Cl120 2.03, Cl118 2.03, Cl119 2.03, Si115 2.33", "Cl119": "Si113 2.03"}, "hirshfeld_charges_e": {"Si113": 0.26, "Cl119": -0.09}, "homo_lumo_gap_eV": {"r²SCAN+rVV10": 6.09, "HSE06-D3(BJ)": 6.83}}, {"state": "the second arriving gas", "is": "a molecule of NH₃", "stiff_vibrations_per_cm": [1663, 1665, 3449, 3570, 3574], "bonded_neighbours_Å": {"N121": "H123 1.01, H122 1.01, H124 1.01"}, "bader_charges_e": {"N121": -1.23}, "hirshfeld_charges_e": {"N121": -0.3}, "homo_lumo_gap_eV": {"r²SCAN+rVV10": 6.21, "HSE06-D3(BJ)": 6.75}}, {"state": "the adsorbed complex", "is": "a minimum off the path, the lowest that was found with the gas whole, which may lie at another site", "energy_eV": -1.42, "lengths_Å": {"Si113–Cl119": 2.04, "N121–H109": 1.61, "N121–O105": 2.64}, "stiff_vibrations_per_cm": [1309, 1652, 1665, 2521, 3412, 3518, 3559], "bonded_neighbours_Å": {"O105": "H109 1.03, Si81 1.61", "H109": "O105 1.03", "Si113": "Cl120 2.03, Cl118 2.04, Cl119 2.04, Si115 2.36", "Cl119": "Si113 2.04", "N121": "H123 1.01, H122 1.02, H124 1.02"}, "bader_charges_e": {"O105": -1.52, "H109": 0.67, "Si113": 2.17, "Cl119": -0.73, "N121": -1.3, "sum over the atoms from the gas": 0.1}, "hirshfeld_charges_e": {"O105": -0.32, "H109": 0.09, "Si113": 0.27, "Cl119": -0.1, "N121": -0.2}, "gap_eV": {"r²SCAN+rVV10": 5.85, "HSE06-D3(BJ)": 6.71}, "dipole_e_Å": 0.08}, {"state": "the path's start", "is": "a minimum", "energy_eV": -1.17, "lengths_Å": {"Si113–O105": 3.28, "O105–H109": 1.03, "Si113–Cl119": 2.04, "H109–N121": 1.59, "H109–Cl119": 4.0}}, {"state": "the saddle", "is": "a saddle", "energy_eV": -1.05, "lengths_Å": {"Si113–O105": 2.49, "O105–H109": 1.12, "Si113–Cl119": 2.06, "H109–N121": 1.4, "H109–Cl119": 3.71}, "angles_deg": {"H109–O105–Si113": 116, "Cl119–Si113–O105": 80}, "stiff_vibrations_per_cm": [1326, 1336, 1494, 1658, 1672, 3398, 3499, 3571], "bonded_neighbours_Å": {"O105": "H109 1.12, Si81 1.61", "H109": "O105 1.12", "Si113": "Cl120 2.04, Cl119 2.06, Cl118 2.06, Si115 2.34", "Cl119": "Si113 2.06", "N121": "H123 1.01, H124 1.02, H122 1.02"}, "hirshfeld_charges_e": {"O105": -0.32, "H109": 0.09, "Si113": 0.29, "Cl119": -0.04, "N121": -0.18}, "gap_eV": {"r²SCAN+rVV10": 5.15, "HSE06-D3(BJ)": 5.9}, "dipole_e_Å": -0.04}, {"state": "intermediate 1", "is": "a minimum", "energy_eV": -1.88, "lengths_Å": {"Si113–O105": 1.72, "O105–H109": 1.7, "Si113–Cl119": 2.17, "H109–N121": 1.05, "H109–Cl119": 3.83}, "bonded_neighbours_Å": {"O105": "Si81 1.63, Si113 1.72", "H109": "N121 1.05", "Si113": "O105 1.72, Cl120 2.10, Cl119 2.17, Cl118 2.23, Si115 2.37", "Cl119": "Si113 2.17", "N121": "H123 1.02, H124 1.03, H122 1.03, H109 1.05"}, "hirshfeld_charges_e": {"O105": -0.3, "H109": 0.11, "Si113": 0.29, "Cl119": -0.15, "N121": -0.07}, "gap_eV": {"r²SCAN+rVV10": 4.56, "HSE06-D3(BJ)": 5.24}, "dipole_e_Å": -0.44}, {"state": "the path's end", "is": "no minimum, but the point to which the atoms were dragged", "energy_eV": -1.07, "lengths_Å": {"Si113–O105": 1.61, "O105–H109": 5.89, "Si113–Cl119": 5.16, "H109–N121": 1.54, "H109–Cl119": 1.4}}, {"state": "the surface after the step", "is": "a minimum", "lengths_Å": {"Si113–O105": 1.6}, "bonded_neighbours_Å": {"O105": "Si113 1.60, Si81 1.62", "Si113": "O105 1.60, Cl120 2.02, Cl118 2.05, Si115 2.34"}, "bader_charges_e": {"O105": -1.62, "Si113": 2.4}, "hirshfeld_charges_e": {"O105": -0.29, "Si113": 0.34}, "gap_eV": {"r²SCAN+rVV10": 6.05, "HSE06-D3(BJ)": 6.84}, "band_edges_from_the_vacuum_eV": {"r²SCAN+rVV10": {"highest_filled": -7.87, "lowest_empty": -1.82}, "HSE06-D3(BJ)": {"highest_filled": -8.42, "lowest_empty": -1.58}}, "dipole_e_Å": -0.03}, {"state": "the leaving gas", "is": "a molecule of NH₄Cl", "lengths_Å": {"H109–N121": 1.58, "H109–Cl119": 1.38}, "stiff_vibrations_per_cm": [1654, 1655, 1734, 3460, 3587, 3590], "bonded_neighbours_Å": {"H109": "Cl119 1.38", "Cl119": "H109 1.38", "N121": "H122 1.01, H124 1.01, H123 1.01"}, "bader_charges_e": {"H109": 0.43, "Cl119": -0.55, "N121": -1.24}, "hirshfeld_charges_e": {"H109": 0.04, "Cl119": -0.29, "N121": -0.18}, "homo_lumo_gap_eV": {"r²SCAN+rVV10": 6.25, "HSE06-D3(BJ)": 6.6}}]}, "structures": {"about": "Positions in Å of the reacting groups and the atoms that hold them, with the vacuum along +z. The slab is periodic in its plane, so two bonded atoms may be printed a cell apart. The minima and saddles are r²SCAN+rVV10's.", "the path's start": "Si81 5.08 12.24 12.86; O105 5.05 11.71 14.36; H109 4.39 11.03 14.77; Si113 6.59 13.62 16.53; Cl114 6.53 16.13 19.11; Si115 7.78 15.02 17.96; Cl116 9.02 13.94 19.15; Cl117 8.91 16.27 16.80; Cl118 5.41 14.84 15.42; Cl119 8.00 12.62 15.45; Cl120 5.48 12.32 17.62; N121 3.45 9.94 15.43; H122 3.73 9.05 15.03; H123 3.49 9.86 16.44; H124 2.49 10.14 15.16", "the saddle": "Si81 5.10 12.24 12.87; O105 5.06 11.79 14.41; H109 4.38 10.99 14.81; Si113 6.21 13.18 16.13; Cl114 6.18 15.75 18.72; Si115 7.40 14.57 17.59; Cl116 8.62 13.52 18.84; Cl117 8.60 15.82 16.46; Cl118 5.09 14.65 15.21; Cl119 7.83 12.26 15.26; Cl120 5.14 12.00 17.41; N121 3.54 9.98 15.28; H122 3.85 9.10 14.86; H123 3.57 9.88 16.29; H124 2.58 10.18 14.99", "the surface after the step": "Si81 5.09 12.29 12.75; O105 4.93 11.63 14.22; Si113 5.10 11.92 15.79; Cl114 7.52 12.72 18.29; Si115 7.18 12.86 16.30; Cl116 8.67 11.86 15.30; Cl117 7.28 14.83 15.75; Cl118 3.67 13.25 16.42; Cl120 4.92 10.19 16.81"}, "run_times": ["search for the step's paths with the learned potential PET-MAD and D3(BJ) (124 atoms): 6,232 s on 16 vCPUs (AMD EPYC).", "first guesses at the step's saddles with the learned potential PET-MAD and D3(BJ) (124 atoms): 485 s on 16 vCPUs (AMD EPYC).", "searches for saddles and their ends with a learned potential, and not DFT, 3 runs (124 atoms): 48 to 280 s each on one shared H100.", "relaxations with a learned potential, and not DFT, 2 runs (118 to 124 atoms): 23 to 45 s each on one shared H100.", "checks of the proposed structures with the learned potential PET-MAD and D3(BJ), 2 runs (124 atoms): 64 to 197 s each on 8 vCPUs (Intel Xeon).", "search for the lowest product with the learned potential PET-MAD and D3(BJ) (124 atoms): 458 s on 16 vCPUs (AMD EPYC).", "single points of a molecule or a capped cluster in HSE06-D3(BJ), ωB97M-V, r²SCAN+rVV10, in a triple-zeta basis, in PySCF, 5 runs (4 to 12 atoms): 7 to 159 s each on 8 vCPUs (AMD EPYC, Intel Xeon).", "single points of a molecule or a capped cluster in HSE06-D3(BJ), ωB97M-V, r²SCAN+rVV10, in a triple-zeta basis, in PySCF, 3 runs (18 atoms): 196 to 206 s each on 16 vCPUs (AMD EPYC, Intel Xeon)."]}